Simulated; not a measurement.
{"formula": "Rb2LiYCl6", "space_group": "Fm-3m", "property": "relaxed structure and formation energy", "method": {"name": "r²SCAN+rVV10", "program": "dft", "known_error": "On compounds with a large volume per atom in our tests, it missed measured formation enthalpies by 0.06 eV per atom and volumes by 1.7% on average. Its competing phases and elements may have used any of our builds. Put on one zero, their energies agreed within 0.13 meV per atom in nine of ten, but about one magnetic run in fifty ended in another state."}, "notes": ["A learned potential took the relaxation's first steps, and DFT finished it. No distortion of lower symmetry was looked for, except any that an order of spins or orbitals brings, so the crystal may be unstable against one.", "The hull is built from a list of measured and predicted phases of these elements, in the same method. Most of those were relaxed by a learned potential and then loosely by DFT, which in a few left the potential's cell as it was.", "In our tests the cohesive energies of 22 transition metals missed by 0.4 eV per atom on average, and a compound carries its elements' errors in proportion.", "The formation energy is relative to bcc Rb, bcc Li, hcp Y (ferromagnetic in r²SCAN+rVV10, unlike the real metal; the moments lower that metal by about 40 meV per Y atom) and Cl₂ molecules.", "Our list of phases has no other structure of this formula, so none was compared.", "The relaxed crystal is itself among the listed phases, one from the Materials Project.", "The gap of a halide in r²SCAN+rVV10 is typically 25 to 35% too narrow, by our tests."], "values": {"formation_energy_eV_per_atom": -2.483, "energy_above_hull_meV_per_atom": 2, "cohesive_energy_eV_per_atom": 4.03, "band_gap_eV": 5.44, "gap_is_direct": true, "least_direct_gap_eV": 5.44, "density_g_per_cm3": 2.96, "volume_Å3_per_atom": 26.92, "magnetic_order": "none", "dimensions_of_bonding": 3, "is_polar": false, "nearest_neighbours_Å": {"Li–Cl": 2.52, "Y–Cl": 2.61, "Rb–Cl": 3.62}, "neighbours": {"Rb": "12 Cl at 3.62 Å [RbCl₁₂ cuboctahedron]", "Li": "6 Cl at 2.52 Å [LiCl₆ octahedron]", "Y": "6 Cl at 2.61 Å [YCl₆ octahedron]", "Cl": "1 Li at 2.52 Å, 1 Y at 2.61 Å and 4 Rb at 3.62 Å"}, "lowest_mixture_of_other_formulas": [{"formula": "Rb2YCl5", "space_group": "Pnma", "share_of_atoms": 0.8, "formation_energy_eV_per_atom": -2.575, "structure_is_from": "Alexandria"}, {"formula": "LiCl", "space_group": "Fm-3m", "share_of_atoms": 0.2, "formation_energy_eV_per_atom": -2.126, "structure_is_from": "the Materials Project"}], "energy_above_that_mixture_meV_per_atom": 2}, "structure": {"cell": {"a": 10.249}, "sites": [["Rb", "8c", 0.25, 0.25, 0.25], ["Li", "4a", 0, 0, 0], ["Y", "4b", 0.5, 0.5, 0.5], ["Cl", "24e", 0.2455, 0, 0]], "relaxed_in": "r²SCAN+rVV10", "before_relaxation": {"source": "a calculated one from the Materials Project", "space_group": "Fm-3m", "cell": {"a": 10.48}, "sites": [["Rb", "8c", 0.25, 0.25, 0.25], ["Li", "4a", 0, 0, 0], ["Y", "4b", 0.5, 0.5, 0.5], ["Cl", "24e", 0.2483, 0, 0]]}}, "notes_on_the_results": {"notes": ["Through its 6 Cl, Li shares corners with 6 Y. Through its 6 Cl, Y shares corners with 6 Li. That count leaves out Rb.", "No moments survive from a start with parallel spins.", "The band gap is direct, at Γ."]}, "run_times": {"relaxation_and_ground_state": ["The learned potential PET-MAD, first guess at the structure, which DFT may not use (10 atoms): 10 s on 4 vCPUs (AMD EPYC).", "r²SCAN+rVV10 single point, 2 runs (10 atoms): 5 s (5×5×5 k-mesh) and 8 s (4×4×4 k-mesh, spin-polarised) on 4 vCPUs (Intel Xeon 6975P-C).", "r²SCAN+rVV10 relaxation (10 atoms, 4×4×4 k-mesh, 5 steps): 9 s on 4 vCPUs (Intel Xeon Platinum 8375C).", "r²SCAN+rVV10 single point with band energies, 2 runs (10 atoms, 4×4×4 k-mesh): 8 s (bands at 2 k-points) and 10 s (bands at 20 k-points) on 4 vCPUs (Intel Xeon).", "Together these used 3.3 vCPU-minutes."]}}